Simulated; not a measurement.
{"formula": "BaSb2O6", "space_group": "P-31m", "property": "point defect", "of": {"defect": "Si on Sb's site"}, "method": {"name": "HSE06 supercell at one k-point, with the atoms held where r²SCAN left them after a search in PBEsol, and corrected for its size", "program": "VASP 6.6.1, with our DFT code for the band gap and the permittivities, and pydefect 0.10.1 for the correction", "known_error": "Only two deep acceptors' levels were checked, which were 0.06 and 0.13 eV deeper than measured; it binds localised holes less deeply than our study in r²SCAN, by up to 2 eV in the widest gaps."}, "notes": ["Charges from +3 to −1 were calculated, in a supercell of 72 atoms whose images lie 10.6 Å apart. There, at one mean-value k-point, away from Γ, VASP relaxed 15 defect structures with PBEsol, and then, with r²SCAN, the best at each charge that the defect held. A relaxation stops, often at its first step in the second functional, once it is predicted to gain under 4 meV more in the first or 8 meV in the second, and that gain is counted. One that runs out of steps may have up to 50 meV left. The size correction (after Kumagai and Oba) uses a static permittivity of 7.7 to 10.1 by axis.", "VASP then ran HSE06 on three of the defect's structures and on the perfect cell, with the atoms held. Those are the states that were stable in r²SCAN or might become so, and the hybrid hasn't tested any other charge. The valence-band top is the perfect cell's highest level, moved by r²SCAN's step from its k-point to the true top, and the gap of 4.8 eV is HSE06's by our DFT code. These values leave out spin–orbit coupling, which hardly changes the ground state's gap.", "Each charge's spin was chosen at a k-point that splits degenerate levels, and in PBEsol unless another came close there, so a higher one may be the true one. Only the nearest neighbours are listed, so longer bonds may be left out.", "The remaining notes are on the crystal's structure and ground state.", "The gap in r²SCAN is typically 20 to 30% too narrow, by our tests."], "caution": "Some of these results are doubtful; see the notes after them.", "values": {"host_band_gap_eV": 4.83, "stable_charges": null, "transition_levels": [{"charges": "+1/0", "above_valence_band_eV": null, "below_conduction_band_eV": null}, {"charges": "0/-1", "above_valence_band_eV": 1.71, "below_conduction_band_eV": 3.12}]}, "structure": {"cell": {"a": 5.323, "c": 5.808}, "sites": [["Ba", "1a", 0, 0, 0], ["Sb", "2d", "1/3", "2/3", 0.5], ["O", "6k", 0.3851, 0, 0.6928]], "relaxed_in": "r²SCAN", "starting_structure": "a measured one from the Crystallography Open Database"}, "ground_state": {"method": "r²SCAN", "program": "our DFT code", "energy_above_hull_meV_per_atom": 0, "magnetic_order": "none"}, "notes_on_the_results": {"notes": ["The study in r²SCAN has these doubts. At a charge of +1 the second hole comes out 1.99 eV less deep than the first, but from plain r²SCAN, which tends to spread such carriers. So that charge may well lie lower, and its energy and levels aren't settled. By this method a hole also traps itself in the perfect crystal, by 1.00 eV, so no more than the rest of its depth binds it to the defect. The hybrid ran only on its structures, so a level beside a charge of +1 isn't settled here either.", "As the Fermi level rises through the gap, the defect's charge seems to go from +1 to 0, then −1. (+1/0) isn't settled, and came out 0.19 eV above the valence-band top and 4.64 eV below the conduction-band bottom. (0/−1) lies 1.71 eV above the valence-band top and 3.12 eV below the conduction-band bottom.", "Counting from the valence-band top, the study from r²SCAN's energies, in the same gap, has (+1/0) unsettled at 0.29 eV; (0/−1) at 2.27 eV. That study's energy at a charge of 0 isn't plain r²SCAN's, whose self-interaction tends to spread a carrier. The trapped hole's energy is taken from its orbital, as calculated in the same structure without that carrier. Not all of that study's levels are settled.", "At a charge of −1, it has 6 O at 1.82 Å, where Sb had 6 O at 2.00 Å. At a charge of 0, with one unpaired electron and 91% of the atoms' spin on two O, it has 6 O at 1.77 to 1.86 Å, where Sb had 6 O at 2.00 Å. At a charge of +1, with two unpaired electrons and 95% of the atoms' spin on six O, it has 6 O at 1.79 Å, where Sb had 6 O at 2.00 Å.", "With self-interaction taken out, the study in r²SCAN traps a hole 2.27 eV from the valence-band top, at a charge of 0. Methods can differ by half an eV or more on such a carrier, even on one structure.", "HSE06 often makes so wide a gap too narrow, by a few tenths of an eV or, in the widest, by over 2 eV, so levels may lie further from one edge or both than is given, and one just inside the true gap may be missed.", "The remaining notes are on the crystal's structure and ground state.", "Learned potentials relaxed some other structures of this formula and put them higher, and DFT didn't calculate them, so one may still be lower."]}, "run_times": {"this_property": ["Our DFT code, r²SCAN single point (9 atoms, 81 k-points): 6 s on 4 vCPUs (AMD EPYC).", "Our DFT code, HSE06 single point with band energies (9 atoms, 4×4×4 k-mesh, bands at 2 k-points): 26 s on 16 vCPUs (AMD EPYC).", "Our DFT code, r²SCAN single point with band energies (9 atoms, 180 k-points, bands at 4 k-points): 10 s on 4 vCPUs (AMD EPYC).", "Our DFT code, r²SCAN DFPT Γ-point phonons, permittivity and Born charges with their ground state (9 atoms, 81 k-points, further k-points of its own for the field's response): 18 s on 16 vCPUs (AMD EPYC).", "pydefect, finite-size charge corrections, 26 runs: 2 to 4 s each on 4 vCPUs (AMD EPYC), summing to 77 s.", "Its runs, timed or not, include those on the perfect crystal, and the semilocal search for the defect's structures."]}}